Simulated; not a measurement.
{"property": "energy of a planar fault in a random alloy", "host": "AlN", "host_structure": "wurtzite", "alloy": "Al(1−x)Sc(x)N at x = 0.167", "fault": "I2 stacking fault on (0 0 0 1)", "series": ["The I2 stacking fault on (0 0 0 1) in wurtzite Al(1−x)Sc(x)N"], "definition": "The energy is the excess over the same cell before it slips, for each unit of area. It's the mean over six planes, each slipped in turn in its three directions, with no atoms changing places, and so with no segregation. The alloy is taken as random, in the host's structure, and needn't be stable so.", "method": "r²SCAN, with plane waves and PAW, in a leaning periodic cell of 144 atoms with no vacuum, and one fault in its 15 Å. The cell is a special quasirandom one of our own making, with as many guests in each plane, annealed so that their pairs, and the changes in those on slipping, are near a random alloy's. Its volume and c/a and atoms were relaxed. After each slip the atoms and the cell's height relaxed again. The plane waves faded out smoothly about a cutoff of 510 eV, with Gaussian smearing of 0.02 eV, and energies are taken to zero width. It was relaxed on 2×2×1 k-points, and its energy is on 3×3×2. The DFT code's search for lower electronic states ran on each final structure, and included magnetic ones. HSE06 and PBEsol repeated every slip as single points on r²SCAN's structures, at 480 and 480 eV. The structures were scaled by 1.002 for PBEsol, which brings the pure host to that functional's own volume. HSE06 took the coarser mesh, and its energies add r²SCAN's change from that to the finer one. There is no spin–orbit coupling, and no vibration or temperature. r²SCAN took 3 such cells, from different seeds, and the energy is their mean. The other methods took the first alone, and add r²SCAN's change from that to the mean. The details below are the first's.", "known_errors": "The changes from the pure host missed their check against six measured alloys, of Cu, Ag, Ni and Ge. All fell, as measured, but five fell too far, and the median error was 91% (19 mJ/m²). In Cu that can take the energy below zero, where the measured ones stay positive. The one semiconductor was GeSi, whose measured change is within its own error. Real alloys needn't be random. Denser k-meshes moved three metallic alloys' energies by about 2 mJ/m² or less, which is up to a third of a small one. Six pure metals in this short cell were within 3 mJ/m² of their own records, which is 16% for Ag. Dilute cells from different seeds can be alike, and then understate the error.", "fault_energy_mJ_per_m2": {"r2SCAN": 333, "HSE06": 357, "PBEsol": 321}, "agreement": "The methods agree on the sign. They span 36, or 11% of their mean size.", "by_cell_r2SCAN_mJ_per_m2": [329, 338, 331], "by_slip_mJ_per_m2": {"r2SCAN": [352, 352, 352, 331, 327, 332, 326, 311, 323, 320, 333, 312, 316, 318, 309, 336, 349, 331], "HSE06": [375, 376, 377, 356, 352, 357, 351, 336, 348, 344, 359, 337, 341, 343, 334, 359, 373, 355], "PBEsol": [334, 338, 339, 316, 315, 319, 315, 303, 311, 307, 323, 306, 305, 304, 300, 323, 337, 323]}, "standard_deviation_of_single_slips_r2SCAN_mJ_per_m2": 14.4, "at_the_fault_r2SCAN": {"on_the_coarser_mesh_mJ_per_m2": 331, "expansion_along_the_normal_ang": 0.13, "bonds_across_a_plane": {"Al–N": {"count": 30.0, "mean_ang": 1.911}, "N–Sc": {"count": 6.0, "mean_ang": 2.069}}}, "before_the_slip_r2SCAN": {"a_ang": 3.183, "c_ang": 5.007, "a_over_the_host's": 1.0246, "bonds_in_the_cell": {"Al–N": {"count": 240.0, "mean_ang": 1.902}, "N–Sc": {"count": 48.0, "mean_ang": 2.065}}, "mean_bader_charges_e": {"Al": 2.5, "Sc": 1.89, "N": -2.39}, "cell_ang": [[9.55, -5.514, 0.0], [0.0, 11.028, 0.0], [0.0, 0.0, 15.021]], "atoms_ang": ["Al 1.596 0.916 0.284", "Al 3.227 3.696 0.340", "Al 4.710 0.925 0.291", "Al 6.289 3.683 0.284", "Sc 7.929 0.981 0.201", "Al 0.042 9.178 0.245", "Al 1.677 6.484 0.327", "Al 3.239 -1.854 0.270", "Al 4.783 6.429 0.312", "Al 6.302 -1.854 0.329", "Al 7.949 -4.615 0.291", "Sc 0.021 3.623 0.183", "N 1.563 1.074 2.174", "N 3.181 3.690 2.322", "N 4.740 0.879 2.209", "N 6.213 3.579 2.175", "N 7.916 0.901 2.298", "N 0.001 9.038 2.107", "N 1.617 6.447 2.280", "N 3.356 -1.920 2.150", "N 4.822 6.410 2.218", "N 6.377 -1.813 2.233", "N 7.979 -4.450 2.176", "N -0.036 3.719 2.274", "Al 3.178 1.809 2.790", "Al 4.792 4.617 2.815", "Al 6.311 1.800 2.806", "Sc 7.928 4.586 2.726", "Al -0.047 7.315 2.804", "Sc 1.638 -0.942 2.708", "Al 3.271 7.345 2.781", "Al 4.817 -0.940 2.806", "Al 6.389 -3.629 2.783", "Al 7.940 -0.912 2.841", "Al -0.012 1.913 2.822", "Al 1.539 4.599 2.779", "N 3.168 1.621 4.705", "N 4.939 4.703 4.731", "N 6.330 1.839 4.715", "N 7.991 4.627 4.804", "N -0.168 7.438 4.699", "N 1.585 -0.991 4.785", "N 3.343 7.438 4.661", "N 4.812 -0.945 4.713", "N 6.439 -3.630 4.700", "N 7.928 -0.907 4.781", "N -0.017 1.827 4.743", "N 1.419 4.547 4.654", "Al 1.535 0.839 5.288", "Sc 3.174 3.648 5.128", "Al 4.805 0.852 5.277", "Al 6.435 3.666 5.294", "Al 7.910 0.928 5.328", "Al -0.023 9.201 5.344", "Sc 1.585 6.492 5.221", "Al 3.229 -1.816 5.310", "Al 4.869 6.531 5.277", "Al 6.375 -1.840 5.326", "Al 7.953 -4.586 5.326", "Al -0.064 3.650 5.340", "N 1.439 0.813 7.167", "N 3.066 3.733 7.168", "N 4.906 0.834 7.159", "N 6.500 3.588 7.169", "N 7.999 0.905 7.306", "N 0.013 9.166 7.242", "N 1.612 6.476 7.301", "N 3.187 -1.799 7.218", "N 4.790 6.630 7.176", "N 6.382 -1.844 7.253", "N 7.907 -4.614 7.246", "N -0.019 3.656 7.306", "Sc 3.152 1.787 7.748", "Sc 4.803 4.643 7.722", "Al 6.380 1.821 7.783", "Al 7.991 4.558 7.795", "Al 0.041 7.377 7.828", "Al 1.574 -0.955 7.800", "Al 3.200 7.422 7.815", "Al 4.791 -0.935 7.795", "Al 6.377 -3.648 7.839", "Al 7.938 -0.935 7.826", "Al -0.045 1.765 7.792", "Al 1.580 4.649 7.810", "N 3.130 1.852 9.830", "N 4.782 4.621 9.801", "N 6.185 1.938 9.678", "N 7.955 4.527 9.715", "N 0.149 7.443 9.716", "N 1.620 -0.930 9.719", "N 3.235 7.404 9.721", "N 4.721 -0.887 9.698", "N 6.362 -3.715 9.778", "N 7.849 -0.983 9.752", "N 0.010 1.632 9.680", "N 1.736 4.686 9.700", "Al 1.604 0.852 10.336", "Al 3.221 3.693 10.341", "Al 4.716 0.935 10.323", "Al 6.336 3.712 10.325", "Sc 7.932 1.020 10.243", "Al 0.043 9.226 10.320", "Al 1.673 6.482 10.289", "Al 3.180 -1.826 10.318", "Al 4.738 6.428 10.319", "Al 6.260 -1.851 10.257", "Al 7.972 -4.686 10.281", "Sc 0.072 3.601 10.250", "N 1.648 0.863 12.242", "N 3.202 3.659 12.247", "N 4.751 0.941 12.229", "N 6.353 3.730 12.240", "N 7.945 1.128 12.348", "N 0.037 9.217 12.247", "N 1.589 6.431 12.204", "N 3.151 -1.845 12.242", "N 4.615 6.357 12.202", "N 6.175 -1.782 12.116", "N 8.087 -4.701 12.170", "N 0.155 3.574 12.367", "Al 3.174 1.849 12.812", "Al 4.741 4.587 12.820", "Al 6.285 1.918 12.816", "Al 7.981 4.557 12.826", "Al 0.070 7.403 12.800", "Al 1.612 -0.926 12.848", "Al 3.148 7.350 12.821", "Al 4.705 -0.880 12.807", "Sc 6.344 -3.715 12.734", "Sc 7.916 -0.908 12.692", "Al 0.067 1.717 12.800", "Al 1.682 4.620 12.837", "N 3.145 1.871 14.746", "N 4.766 4.626 14.739", "N 6.173 1.926 14.691", "N 7.935 4.549 14.776", "N 0.178 7.406 14.679", "N 1.642 -0.920 14.788", "N 3.237 7.368 14.734", "N 4.758 -0.896 14.713", "N 6.355 -3.689 14.818", "N 7.815 -0.986 14.717", "N -0.005 1.626 14.667", "N 1.753 4.697 14.745"]}, "run_times": ["r²SCAN relaxation of the perfect crystal, in the DFT code (4 atoms): 10 s on 8 vCPUs (AMD EPYC).", "r²SCAN relaxation and single point of the perfect alloy, in the DFT code, 3 runs (144 atoms): 775 to 1,179 s each on 16 vCPUs (Intel Xeon).", "r²SCAN relaxation and single point of the alloy, slipped on one plane, in the DFT code, 54 runs (144 atoms): 285 to 889 s each on 16 vCPUs (AMD EPYC, Intel Xeon).", "HSE06 single points on r²SCAN's structures, in the DFT code (144 atoms): 4,500 s on 32 vCPUs (Intel Xeon).", "PBEsol search for the perfect crystal's volume, in the DFT code (4 atoms): 4 s on 8 vCPUs (AMD EPYC).", "PBEsol single points on r²SCAN's structures, in the DFT code, 19 runs (144 atoms): 92 to 236 s each on 16 vCPUs (AMD EPYC, Intel Xeon)."]}